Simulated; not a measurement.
{"formula": "LaGaO3", "space_group": "R-3c", "property": "orbital make-up of the electronic states", "method": {"name": "r²SCAN, with Löwdin's projections of the states", "program": "our DFT code", "known_error": "In our tests on 61 crystals, our DFT code and VASP agreed within 0.05 eV on a centre and 1 point on a share nine times in ten, but another choice of orbitals often changes a share by 10 to 60% of itself, and typically moves a centre by 0.1 eV, or by 0.3 for an early metal's d and 0.7 for a metal's p."}, "notes": ["Our DFT code projects the states on free atoms' orbitals, made orthogonal by Löwdin's method, and our own script averages over energy, so counts and shares are approximate.", "A shell's centre is the mean energy of the middle 80% of its filled states, over all its element's atoms, and its marks are the means around their 10% and 90% points. Its count includes its share of the bonds, so a formally empty shell has one too.", "What a shell has below the lowest energy that is counted, as in the 2s bands of N, O and F, is left out, so its count can be short.", "Energies are from the valence-band top, and states are counted down to −12 eV, or −17 for Ga 4s. A shell may have gaps between its marks, so its centre is a mean and needn't be a level. Weight in a distant band can pull a mark far out, and the centre too.", "The shares of the highest filled and the lowest empty state are means over any states that are degenerate with them. Those within 0.3 eV can differ, since a flatter band nearby can outweigh that state.", "The rest of the states lies in shells that aren't named, such as most elements' outer s, or in no orbital, as between the atoms. Most metals' empty p shells aren't projected on, so their neighbours' counts and shares take in part of that weight.", "The d shell of La is wide enough to take in part of the neighbours' states, so its weight in the filled states can be too high.", "The f shell of La is empty in the free atom, so its count is mixed in from other states, and its weight in the filled states depends much on the projection.", "The remaining notes are on the crystal's structure and ground state.", "The gap in r²SCAN is typically 20 to 30% too narrow, by our tests."], "structure": {"cell": {"a": 5.531, "c": 13.351}, "sites": [["La", "6a", 0, 0, 0.25], ["Ga", "6b", 0, 0, 0], ["O", "18e", 0.4389, 0, 0.25]], "relaxed_in": "r²SCAN", "starting_structure": "a calculated one from the Materials Project"}, "values": {"filled_shells": {"La 5d": {"electrons_per_atom": 1.1, "centre_eV": -2.22, "lower_mark_eV": -4.5, "upper_mark_eV": -0.8}, "La 4f": {"electrons_per_atom": 0.2, "centre_eV": -1.47, "lower_mark_eV": -3.7, "upper_mark_eV": -0.5}, "Ga 4s": {"electrons_per_atom": 0.5, "centre_eV": -5.8, "lower_mark_eV": -8.1, "upper_mark_eV": -2.8}, "Ga 4p": {"electrons_per_atom": 0.7, "centre_eV": -3.48, "lower_mark_eV": -5.3, "upper_mark_eV": -1.6}, "O 2p": {"electrons_per_atom": 4.9, "centre_eV": -1.8, "lower_mark_eV": -4.5, "upper_mark_eV": -0.4}}, "shares_within_0.3_eV_of_the_valence_band_top_percent": {"O 2p": 94, "La 5d": 2, "La 4f": 1, "the rest": 3}, "shares_within_0.3_eV_of_the_conduction_band_bottom_percent": {"Ga 4s": 52, "O 2p": 9, "La 5d": 4, "La 4f": 1, "Ga 4p": 1, "the rest": 32}, "shares_of_the_highest_filled_state_percent": {"O 2p": 95, "La 5d": 1, "the rest": 3}, "shares_of_the_lowest_empty_state_percent": {"Ga 4s": 55, "O 2p": 9, "La 5d": 1, "the rest": 36}}, "ground_state": {"method": "r²SCAN", "program": "our DFT code", "energy_above_hull_meV_per_atom": 0, "magnetic_order": "none"}, "run_times": {"this_property": ["Our DFT code, r²SCAN single point with density of states (10 atoms, 6×6×6 k-mesh, 12×12×12 k-mesh for the density of states): 12 s on 16 vCPUs (AMD EPYC)."]}}